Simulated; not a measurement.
{"formula": "ZrTi2O", "space_group": "Cmmm", "property": "relaxed structure and formation energy", "method": {"name": "r²SCAN", "program": "dft", "known_error": "On compounds other than oxides and halides in our tests, it missed measured formation enthalpies by 0.06 eV per atom and volumes by 1.6% on average. Its competing phases and elements may have used one too. Put on one zero, their energies agreed within 0.13 meV per atom in nine of ten, but about one magnetic run in fifty ended in another state."}, "notes": ["A learned potential took the relaxation's first steps, and DFT finished it. No distortion of lower symmetry was looked for, except any that an order of spins or orbitals brings, so the crystal may be unstable against one.", "The hull is built from a list of measured and predicted phases of these elements, in the same method. Most of those were relaxed by a learned potential and then loosely by DFT, which in a few left the potential's cell as it was.", "In our tests the cohesive energies of 22 transition metals missed by 0.4 eV per atom on average, and a compound carries its elements' errors in proportion.", "The states at the Fermi level are averaged over about 0.1 eV.", "The formation energy is relative to ω-Zr (lower in r²SCAN than its usual form), ω-Ti (lower in r²SCAN than its usual form) and O₂ molecules.", "The relaxed crystal is itself among the listed phases, one from the Materials Project."], "caution": "Some of these results are doubtful; see the notes after them.", "values": {"formation_energy_eV_per_atom": -1.557, "energy_above_hull_meV_per_atom": 0, "cohesive_energy_eV_per_atom": 6.03, "band_gap_eV": 0.0, "states_at_fermi_level_per_eV_per_atom": 0.57, "unenhanced_sommerfeld_coefficient_mJ_per_K2_per_mol_of_atoms": 1.35, "density_g_per_cm3": 5.69, "volume_Å3_per_atom": 14.8, "magnetic_order": "none", "dimensions_of_bonding": 3, "is_polar": false, "nearest_neighbours_Å": {"Ti–O": 2.08, "Zr–O": 2.33}, "neighbours": {"Zr": "2 O at 2.33 Å (180° apart), 2 Zr at 3.02 Å and 12 Ti (8 at 3.13 and 4 at 3.15 Å)", "Ti": "2 O at 2.08 Å (93° apart), 5 Ti (2 at 2.69, 1 at 2.87 and 2 at 3.02 Å) and 6 Zr (4 at 3.13 and 2 at 3.15 Å)", "O": "4 Ti at 2.08 Å and 2 Zr at 2.33 Å [OTi₄Zr₂ octahedron, angles 87 to 93°]"}, "lowest_mixture_of_other_formulas": [{"formula": "Ti3O", "space_group": "Cmmm", "share_of_atoms": 0.667, "formation_energy_eV_per_atom": -1.531, "structure_is_from": "our own calculations"}, {"formula": "Zr3O", "space_group": "R-3c", "share_of_atoms": 0.333, "formation_energy_eV_per_atom": -1.52, "structure_is_from": "the Materials Project"}], "energy_above_that_mixture_meV_per_atom": -29}, "structure": {"cell": {"a": 4.664, "b": 8.401, "c": 3.022}, "sites": [["Zr", "2a", 0, 0, 0], ["Ti", "4j", 0, 0.3293, 0.5], ["O", "2b", 0.5, 0, 0]], "relaxed_in": "r²SCAN", "before_relaxation": {"source": "a calculated one from the Materials Project", "space_group": "Cmmm", "cell": {"a": 4.659, "b": 8.408, "c": 3.025}, "sites": [["Zr", "2a", 0, 0, 0], ["Ti", "4j", 0, 0.3282, 0.5], ["O", "2b", 0.5, 0, 0]]}}, "notes_on_the_results": {"notes": ["The Ti₃O in the mixture lies 6 meV per atom below a measured form, which is in space group P-31c (COD 1529954).", "Learned potentials relaxed some other structures of this formula and put them higher, and DFT didn't calculate them, so one may still be lower.", "No lower state came from starting with parallel or opposed spins."]}, "run_times": {"relaxation_and_ground_state": ["r²SCAN single point, 9 runs: from 4 s (4 atoms, 540 k-points, light settings) to 33 s (8 atoms, 288 k-points, spin-polarised, light settings) on 4 vCPUs, summing to 89 s.", "r²SCAN single point, 2 runs (8 atoms, spin-polarised, light settings): 6 s (270 k-points) and 8 s (288 k-points) on 16 vCPUs.", "r²SCAN relaxation, 2 runs (4 atoms): 12 s (648 k-points, 6 steps) and 41 s (3,672 k-points, 5 steps) on 4 vCPUs (Intel Xeon).", "r²SCAN single point with band energies (4 atoms, 800 k-points, bands at 543 k-points): 19 s on 4 vCPUs (Intel Xeon Platinum 8488C).", "Together these used 14 vCPU-minutes."]}}